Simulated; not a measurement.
{"material": "amorphous In₁₈Sb₆Se₇₆", "nominal_atomic_percent": {"In": 18.0, "Sb": 6.0, "Se": 76.0}, "how_its_cells_were_made": "A learned potential (a NEP) cooled 6 melts of about 100 atoms (starting temperature 1200 K) at 0.7 to 6.3 K/ps, under 0.3 GPa, and another, PET-MAD, annealed them. VASP, in r²SCAN+rVV10 without spin, then relaxed each glass's atoms and volume at 0 K. The melts were cooled under a load, which was chosen to bring six trial glasses near their measured densities. So fast a quench leaves more disorder than a real glass has, and the composition may really crystallise or unmix.", "cell": "Number 2 of 6. One cell's values scatter about the glass's.", "atoms_in_the_cell": {"In": 18, "Sb": 6, "Se": 76}, "structure": {"method": "A learned potential's quench, last relaxed in r²SCAN+rVV10 by our DFT code.", "cubic_cell_side_angstrom": 14.305, "positions_angstrom": {"In": [[3.44, 10.57, 3.18], [5.36, 4.26, 4.92], [6.91, 11.79, 2.31], [7.01, 12.46, 6.08], [4.18, 11.67, 13.88], [0.46, 13.26, 1.57], [9.19, 5.95, 11.51], [5.74, 12.24, 9.37], [0.05, 9.6, 3.33], [2.55, 7.2, 4.2], [0.98, 3.01, 0.55], [9.78, 5.32, 6.67], [2.06, 3.61, 6.33], [2.76, 9.33, 10.13], [12.88, 2.98, 7.76], [6.04, 9.15, 11.74], [4.7, 0.76, 6.51], [12.46, 4.95, 13.06]], "Sb": [[13.42, 6.13, 5.52], [10.77, 2.58, 10.83], [1.84, 6.53, 12.78], [5.02, 3.49, 13.84], [9.03, 3.25, 0.03], [8.89, 14.18, 8.76]], "Se": [[6.79, 6.89, 12.82], [5.29, 9.98, 1.34], [0.74, 4.19, 12.37], [1.68, 6.96, 10.24], [3.88, 5.64, 6.73], [5.0, 6.3, 3.25], [1.14, 11.88, 3.85], [11.81, 7.41, 2.54], [0.27, 1.46, 6.26], [6.76, 0.28, 10.12], [13.67, 9.53, 8.55], [9.29, 8.21, 8.55], [2.78, 0.85, 13.25], [1.15, 4.93, 4.12], [10.36, 0.25, 4.96], [8.24, 11.67, 8.33], [11.7, 2.32, 13.23], [11.53, 10.99, 5.85], [10.59, 13.62, 10.79], [1.32, 1.16, 2.72], [8.04, 6.22, 8.63], [12.21, 13.15, 5.17], [4.45, 12.49, 6.98], [4.62, 5.37, 8.99], [3.75, 2.26, 4.6], [3.57, 9.28, 12.65], [12.27, 13.27, 0.8], [11.56, 3.79, 4.82], [4.07, 13.84, 1.22], [11.56, 5.1, 10.48], [6.83, 11.57, 12.61], [13.66, 7.48, 13.44], [0.56, 8.39, 5.63], [8.25, 8.18, 1.92], [6.8, 4.32, 1.09], [0.1, 5.11, 7.74], [3.31, 2.08, 8.41], [10.32, 2.91, 7.57], [11.35, 4.73, 2.67], [9.21, 9.04, 14.28], [7.45, 0.2, 2.03], [11.36, 7.36, 7.12], [11.81, 10.88, 8.21], [5.37, 3.17, 8.93], [4.98, 5.59, 12.06], [13.76, 1.76, 4.03], [1.37, 11.35, 14.3], [6.1, 7.85, 4.69], [13.25, 8.66, 11.4], [9.98, 8.47, 3.54], [9.5, 8.63, 10.82], [7.78, 3.56, 4.88], [4.19, 9.18, 5.33], [7.84, 0.64, 14.08], [5.34, 9.48, 9.24], [8.2, 3.41, 11.83], [12.59, 9.81, 1.42], [4.66, 13.01, 3.41], [8.68, 11.36, 14.21], [9.86, 0.21, 2.6], [13.44, 4.81, 1.38], [12.68, 10.8, 12.16], [1.29, 10.93, 8.68], [12.51, 13.88, 9.45], [7.25, 0.73, 6.12], [11.17, 11.63, 2.1], [10.15, 5.93, 13.97], [8.54, 5.8, 4.39], [3.21, 4.22, 1.25], [8.2, 11.04, 4.36], [0.47, 11.83, 12.16], [13.45, 1.74, 10.0], [1.99, 8.45, 1.97], [3.66, 12.36, 11.16], [3.2, 0.38, 11.01], [0.4, 0.8, 13.49]]}}, "density": {"method": "The volume that VASP's r²SCAN+rVV10 gave after the learned potential's quench.", "known_error": "It was about 4% under the measured density in 32 chalcogenide glasses and films.", "g_per_cm3": 4.99}, "thermal_conductivity": {"method": "Calculated by the harmonic theory of Allen and Feldman, in r²SCAN+rVV10 without spin, by our plane-wave PAW DFT code. That relaxed the cell's atoms again at its volume, to 0.003 eV/Å, and found its force constants by perturbation theory, at 300 eV and Γ. They were interpolated to 4×4×4 wavevectors, with the long-ranged forces of the Born charges. A mode's diffusivity sums its couplings to the others by the heat flux, and we gave that sum's delta function a Gaussian's standard deviation of 0.37 meV, which is four spacings of the lower half of the modes. The modes have Bose–Einstein statistics, and the structure is frozen at every temperature. Anharmonicity, the long free paths of sound waves, any electrons' heat and a film's interfaces are left out.", "known_error": "It usually reads low, and it failed its check on changes. For about 35 chalcogenide glasses and films at room temperature, it gave a median of about 0.75 of the measured value, and 0.6 to 1.15 for eight in ten. Most bulk selenides read about 0.7, as did Ge₂Sb₂Te₅, the best-measured film, while one laboratory's films and two Te-rich glasses mostly read high. It followed the changes among bulk Ge–Ga–Se glasses, but among like tellurides it did worse than assuming none. Other temperatures are unchecked, and many such glasses soften or crystallise below 600 K.", "at_300_k_w_per_m_k": 0.174, "along_x_y_and_z_at_300_k_w_per_m_k": [0.194, 0.171, 0.157], "by_temperature_w_per_m_k": {"100 K": 0.156, "150 K": 0.166, "200 K": 0.171, "250 K": 0.173, "300 K": 0.174, "400 K": 0.175, "500 K": 0.175, "600 K": 0.176}}, "dielectric_response": {"method": "Perturbation theory in r²SCAN+rVV10 by our DFT code, on one shifted k-point, with the ions' part from the harmonic modes at Γ. One soft mode can dominate that part in a cell.", "known_error": "These weren't checked against measurements, and defect levels in a quenched cell's gap can inflate them. In 99 chalcogenide cells the electronic constant was a median 6% above that of a method in VASP, and the static one 9%. In this cell, the program warned that the k-points may be too few for this response.", "electronic_dielectric_constant": 9.43, "static_dielectric_constant": 18.7, "mean_born_charges_e": {"In": 3.06, "Sb": 3.12, "Se": -0.97}}, "notes_on_the_results": {"remarks": ["4 of the 6 melts showed Bragg peaks at first, and ended amorphous only when cooled again, faster."]}, "run_times": ["r²SCAN+rVV10 relaxation, perturbation theory with a field and Allen–Feldman sums in our DFT code (100 atoms): 1,226 s on 16 vCPUs (AMD EPYC)."]}